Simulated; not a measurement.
{"formula": "MnO", "space_group": "Fm-3m", "property": "the electronic and static permittivities, Born charges and optical vibrations at Γ", "method": {"name": "the dielectric response, starting from the crystal as relaxed in r²SCAN", "program": "our DFT code", "run_in": "r²SCAN, with HSE06's ε∞", "as_run": ["Our DFT code calculated the vibrations at Γ and the Born charges in r²SCAN, from the forces and the Berry phases with atoms moved, for the relaxed crystal, in its magnetic order and averaged over that order's domains. Perturbation theory here doesn't take that functional with spin, so the electronic permittivity is HSE06's, on the same structure. In our tests HSE06's electronic permittivity was 5% below the measured one in MnO, and 7 to 25% below PBEsol+U's in four oxides."], "by_quantity": ["birefringence: HSE06, on the structure from r²SCAN, of the electrons alone, at long wavelengths; in size", "electronic permittivity: HSE06, on the structure from r²SCAN", "refractive index: HSE06, on the structure from r²SCAN, of the electrons alone, at long wavelengths"], "in_general": "Perturbation theory gives the electronic permittivity and, except in most magnets, the Born charges. Where it can't take the ground state's functional, another stands in. Harmonic vibrations give the ions' part. Against measurements, r²SCAN's electronic permittivity was typically 5% off (HSE06's 2%), at worst 31% high or 66% low, and the top frequency 3%. Across 120 crystals, r²SCAN's static permittivity was typically 4% off below 20, and 21% above. Our DFT code gives the electrons' response and force constants. A repeat uses VASP. Our own scripts take slopes where runs give only forces or Berry phases, impose symmetry and sum rules, find the modes, and apply Gonze and Lee's formulas."}, "notes": ["Our DFT code calculated the vibrations at Γ and the Born charges in r²SCAN, from the forces and the Berry phases with atoms moved, for the relaxed crystal, in its magnetic order and averaged over that order's domains. Perturbation theory here doesn't take that functional with spin, so the electronic permittivity is HSE06's, on the same structure. In our tests HSE06's electronic permittivity was 5% below the measured one in MnO, and 7 to 25% below PBEsol+U's in four oxides."], "structure": {"cell": {"a": 4.414}, "sites": [["Mn", "4a", 0, 0, 0], ["O", "4b", 0.5, 0.5, 0.5]], "relaxed_in": "r²SCAN", "starting_structure": "a measured one from the Crystallography Open Database"}, "values": {"electronic_permittivity": "4.63 (in HSE06, on the structure from r²SCAN)", "static_permittivity": 25.0, "refractive_index": "2.151 (in HSE06, on the structure from r²SCAN)", "birefringence": "0 (in HSE06, on the structure from r²SCAN)", "lowest_optical_vibration_at_Γ_in_cm⁻¹": "236 (in r²SCAN)", "highest_vibration_at_Γ_without_the_longitudinal_shift_in_cm⁻¹": "236 (in r²SCAN)", "highest_vibration_at_Γ_with_the_longitudinal_shift_in_cm⁻¹": 549}, "notes_on_the_results": {"notes": ["Electronic permittivity ε∞, with the ions held: 4.63. Well below the gap and above the vibrations, the mean gives a refractive index of 2.151.", "Born charges in e, as means over directions: Mn +2.48, O −2.48.", "Static permittivity, with the ions free and the cell held: 25.0. The ions' part comes from the vibration at 236 cm⁻¹, whose kinetic energy is 77% O and 23% Mn.", "Optical vibrations at Γ, without the longitudinal shift, in cm⁻¹: 236* (×3). Those marked * are infrared-active. With the field that a long polar wave brings, the highest frequency in any direction is 549 cm⁻¹.", "For comparison, the crystal was relaxed again and calculated wholly in PBEsol, with a U of 3.9 eV on Mn. Its volume there is 2.3% larger. That gives a mean electronic permittivity of 5.21 and a static one of 22.0, with the lowest vibration at 250 cm⁻¹."]}, "run_times": {"this_calculation": ["Our DFT code, r²SCAN finite-difference Γ-point phonons with their ground state (4 atoms, 432 k-points, spin-polarised): 12 s on 16 vCPUs (Intel Xeon).", "Our DFT code, r²SCAN single point with Berry-phase polarisation, 3 runs (4 atoms, 9×9×9 k-mesh, spin-polarised): 12 to 39 s each on 4 vCPUs (Intel Xeon), summing to 90 s.", "Our DFT code, HSE06 single point (4 atoms, 108 k-points, spin-polarised): 47 s on 16 vCPUs (Intel Xeon).", "Our DFT code, HSE06 DFPT permittivity and Born charges with their ground state (4 atoms, 108 k-points, 144-point k-mesh for the field's response in a reduced basis, 48-point k-mesh for the exact exchange in that response, spin-polarised): 10 min on 16 vCPUs (Intel Xeon).", "Our DFT code, PBEsol+U single point, 2 runs (4 atoms, spin-polarised): 2 s (196 k-points) and 3 s (864 k-points) on 4 vCPUs (Intel Xeon).", "Our DFT code, PBEsol+U relaxation (4 atoms, 196 k-points, spin-polarised, 5 steps): 4 s on 4 vCPUs (Intel Xeon).", "Our DFT code, PBEsol+U single point with band energies, 2 runs (4 atoms, 864 k-points, spin-polarised): 4 s (bands at 150 k-points) and 7 s (bands at 18 k-points) on 4 vCPUs (Intel Xeon).", "Our DFT code, PBEsol+U DFPT Γ-point phonons, permittivity and Born charges with their ground state (4 atoms, 432 k-points, 576-point k-mesh for the field's response in a reduced basis, spin-polarised): 2.4 min on 4 vCPUs (Intel Xeon).", "Together these used 3.3 vCPU-hours."]}}